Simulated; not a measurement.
{"property": "binding energies and charge levels of a defect pair", "host": "bulk 2H-MoS₂", "formula": "MoS2", "space_group": "P6_3/mmc", "defect": "P on a site of S next to W on a site of Mo", "symbol": "P_S–W_Mo", "method": "The defects' values and the gaps are calculated by DFT, and not measured. The main ones are the hybrid HSE06's, with r²SCAN's beside them where those were obtained. The program is the DFT code, a plane-wave PAW code, at 420 eV, with one mean-value k-point in each supercell. In every functional the cell is held at the measured lattice, and the host's sites and the distances between them are r²SCAN's. At each charge r²SCAN relaxed many starts in the small cell (sites, bonds made or broken, spins and random moves), and the best of those in the main cell. HSE06 then relaxed the best few at the charges that might be stable, with further starts where a carrier might settle on one atom. Charged cells have Kumagai and Oba's correction (Phys. Rev. B 89, 195205), by our own code, with the static permittivity. Band edges are the perfect crystal's in the same functional, a hybrid's from a coarse mesh plus r²SCAN's change to a fine one, and they aren't shifted to the measured gap. As a check of the size, r²SCAN's lowest structures were relaxed again in the large cell. There is no spin–orbit coupling, dispersion term or vibrational energy. Each run's spin is collinear and fixed. Open shells with no net spin were tried only on dangling bonds in a covalent crystal, or where some moments had turned over by themselves. Holes on separate anions were mostly tried only with parallel spins, so their net spin is undecided.", "known_error": "Against 60 measured levels of pairs, most of them in Si and none a deep one in an oxide, this method's HSE06 missed by 0.09 eV on average and by at most 0.42, so close levels or spins may be in the wrong order, and 14 of the 60 came out metastable or at or beyond a band's edge. Against 18 measured binding energies HSE06 missed by 0.21 eV on average and by at most 0.74, nearly always binding too strongly. Other functionals' values weren't checked against measurements. Levels in wide-gap oxides and nitrides are probably less sure, since they move with the share of exact exchange. The large cell moved about 95% of r²SCAN's levels and bindings by 0.09 eV or less, though it tends to move a layered host's further. Searching 61 defects again, with three times the random moves, found a lower state in HSE06 for 5 of them, by 0.2 to 0.5 eV, and at 7 of 183 stable charges.", "definitions": "The two parts are nearest neighbours of their kinds of site, and an interstitial lies beside its partner or on an atom beside it. A binding energy is the separate parts' energy less the pair's, so it's positive where they attract. At a fixed charge the parts share it in the cheapest way that their counted states allow, which may leave a hole (h⁺) or an electron (e⁻) to the crystal. At a given Fermi level each has its own stable charge, and electrons come and go at that level. A neutral defect is the lowest of its neutral state and its charged ones with their carriers given to the crystal, at the band's edge or self-trapped. Each charge has the lowest sites, shape and spin that were found for it, so a level may join states on unlike sites. Levels are thermodynamic. Stable charges, structures and unlabelled values are HSE06's. A level at or just beyond an edge is of a localised state, and may lie inside the real gap, above all where HSE06's is too narrow. Another functional's values are for the same charges, from its own valence band, and may lie outside its own gap. They're left out where no such state was obtained in it, or its lowest isn't counted. A state isn't counted if a carrier has over 30% of its weight spread on the far half of the atoms, so shallow, hydrogen-like levels are missing, and such a donor or acceptor shows as charged across the gap. Nor is one in which the host breaks down at an extreme charge, by joining its anions with more holes than the parts bring or by further atoms leaving their sites, though most that have a milder charge's shape do count, as do most pairs with v_O at +2. Such states weren't searched in full. A state's energy is its cell's less the perfect cell's, with its electrons exchanged at the valence band's top and no reservoir for its atoms. Its nearest atoms are in Å from its middle. An atom's moment is the spin in its share of the cell, which can be a neighbour's dangling bond's. A small v is a vacancy.", "notes_with_values_in_HSE06_unless_they_name_another_method": ["Some of these results are doubtful; see the notes after them."], "band_gap_eV": {"HSE06": 1.44, "r2SCAN": 1.0}, "binding_energies": {"at_fixed_charge": [{"reaction": "P_S(-1) + W_Mo(0) → P_S–W_Mo(-1)", "binding_eV": {"HSE06": -0.04, "r2SCAN": -0.03, "r2SCAN_in_the_large_cell": -0.03}}], "by_fermi_level_in_HSE06": [{"fermi_level": "the valence band's top", "reaction": "P_S(-1) + W_Mo(0) → P_S–W_Mo(-1)", "binding_eV": {"HSE06": -0.04}}, {"fermi_level": "mid-gap", "reaction": "P_S(-1) + W_Mo(0) → P_S–W_Mo(-1)", "binding_eV": {"HSE06": -0.04}}, {"fermi_level": "the conduction band's bottom", "reaction": "P_S(-1) + W_Mo(0) → P_S–W_Mo(-1)", "binding_eV": {"HSE06": -0.04}}], "between_neutral_defects_in_HSE06": {"binding_eV": {"HSE06": -0.04}, "with_their_carriers_in_the_crystal": ["P_S–W_Mo(-1)", "P_S(-1)"]}, "further_apart_in_r2SCAN": {"charge": -1, "about": "Some pairings beyond nearest neighbours, on the nearest pair's kinds of site, each relaxed once at its spin, with no search. A negative energy means that it's bound more strongly.", "pairings": [{"sites_apart_Å": 3.98, "energy_above_the_nearest_pair_eV": {"r2SCAN": -0.04}}, {"sites_apart_Å": 4.61, "energy_above_the_nearest_pair_eV": {"r2SCAN": -0.03}}, {"sites_apart_Å": 5.08, "energy_above_the_nearest_pair_eV": {"r2SCAN": -0.03}}]}}, "stable_charges_in_HSE06": [-1], "charge_transition_levels": [], "parts_alone": {"P_S": {"stable_charges_in_HSE06": [-1], "charge_transition_levels": []}, "W_Mo": {"stable_charges_in_HSE06": [0], "charge_transition_levels": []}}, "states": [{"method": "HSE06", "charge": -1, "stable_for_fermi_levels_eV": [0.0, 1.44], "net_spin_μB": 0, "structure": "One P lies on a 3-fold site of S, with 1 W at 2.43 Å and 2 Mo at 2.43 Å. One W lies on a 6-fold site of Mo, with 5 S at 2.39 to 2.40 Å and 1 P at 2.43 Å. Those two atoms are 2.43 Å apart.", "energy_eV": {"HSE06": -5279.399}, "of_which_Kumagai_Oba_correction_eV": 0.119, "nearest_atoms": ["P 0.79 -0.46 0.80", "W -0.79 0.46 -0.80", "S 0.79 -0.45 -2.34", "S -0.79 2.28 0.74", "S -2.37 -0.45 0.74", "S -0.79 2.30 -2.34", "S -2.39 -0.46 -2.34", "Mo 2.37 0.46 -0.81", "Mo 0.79 -2.28 -0.81", "S 3.94 -0.45 0.74", "S 2.36 -3.19 0.74", "S -0.79 -3.19 0.74", "S 2.37 2.28 0.74", "Mo -2.39 -2.29 -0.79", "Mo 0.79 3.21 -0.79", "Mo -2.39 3.21 -0.80", "Mo -3.97 0.46 -0.80"]}], "search": {"charges_tried": [-3, -2, -1, 0, 1, 2, 3], "r2SCAN_relaxations_in_the_small_cell": 225, "r2SCAN_relaxations_in_the_main_cell": 7, "HSE06_relaxations": 3}, "host_crystal": {"lattice": "measured (Physical Review B 65, 0921051, 2002), with the atoms relaxed in r²SCAN", "primitive_cell_Å": ["3.1690 0.0000 0.0000", "-1.5845 2.7444 0.0000", "0.0000 0.0000 12.3240"], "atoms_Å": ["Mo 0.0000 1.8296 3.0810", "Mo 1.5845 0.9148 9.2430", "S 0.0000 1.8296 7.6898", "S 1.5845 0.9148 4.6342", "S 1.5845 0.9148 1.5278", "S 0.0000 1.8296 10.7962"], "static_permittivity_in_r2SCAN_xx_yy_zz": [14.9, 14.9, 6.0], "supercells": {"small": {"atoms": 72, "nearest_image_Å": 11}, "main": {"atoms": 120, "nearest_image_Å": 12.7, "matrix": [[4, 0, 0], [0, -1, -1], [3, 5, 0]], "k_point": [0.23, 0.27, 0.25]}, "large": {"atoms": 240, "nearest_image_Å": 17.6}}}, "notes_on_the_results": {"notes_with_values_in_HSE06_unless_they_name_another_method": ["P_S–W_Mo(0) has a state whose carrier is too diffuse for this cell (30% of it is on the far half of the atoms), which isn't counted. As the cell gives it, it would be stable by up to 0.11 eV, so a level near that band may be missing.", "P_S(0) has a state whose carrier is too diffuse for this cell (32% of it is on the far half of the atoms), which isn't counted. As the cell gives it, it would be stable by up to 0.11 eV, so a level near that band may be missing."]}, "run_times": ["search of many r²SCAN relaxations, four at a time, in the small cell, 10 runs (72 atoms): 438 to 1,781 s each on 16 vCPUs (AMD EPYC).", "r²SCAN relaxation, in the main cell, 14 runs: 56 to 169 s each on 8 vCPUs (AMD EPYC, Intel Xeon).", "HSE06 band edges, in the primitive cell (6 atoms): 14 s on 32 vCPUs (AMD EPYC).", "r²SCAN band edges, in the primitive cell, 2 runs (6 atoms): 10 s each on 32 vCPUs (AMD EPYC).", "HSE06 relaxation, in the main cell, 4 runs: 6 to 10 s each on one H100.", "r²SCAN relaxation, in the large cell: 50 s on 32 vCPUs (AMD EPYC).", "r²SCAN relaxation, in the large cell, 3 runs: 6 to 8 s each on one H100."]}